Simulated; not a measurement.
{"formula": "Rb3MnH5", "space_group": "I4/mcm", "property": "effective masses", "method": {"name": "r²SCAN without spin–orbit coupling or phonons, as the bare bands' conductivity masses, averaged over each edge's carriers at 300 K", "program": "The DFT code and BoltzTraP2 26.3.1", "known_error": "We have no test on magnets or on bands as narrow as its electrons', whose masses depend strongly on the functional, and whose real carriers often hop as small polarons."}, "notes": ["A carrier's mass is the harmonic mean over directions.", "The distance to the next band is the least at one k-point, among the states within 0.1 eV of the edge.", "The moments are held in their order, which a real crystal may have lost at 300 K. Another order, even of nearly the same energy, can halve or double a heavy mass.", "The remaining notes are on the crystal's structure and ground state.", "r²SCAN can choose the wrong magnetic order, or give one to a crystal that really has none."], "caution": "The crystal's structure or ground state is in some doubt; see the notes after the results.", "values": {"electron_mass_mₑ": 4.3, "electron_masses_by_direction_mₑ": {"in the ab plane": 4.6, "along c": 3.7}, "electron_density_of_states_mass_mₑ": 3.4, "effective_density_of_conduction_states_at_300_K_per_cm3": 1.6e+20, "conduction_bottom_at": "Γ", "distance_to_the_next_conduction_band_of_its_spin_eV": 0.0, "hole_mass_mₑ": 1.6, "hole_masses_by_direction_mₑ": {"in the ab plane": 1.7, "along c": 1.4}, "hole_density_of_states_mass_mₑ": 1.4, "effective_density_of_valence_states_at_300_K_per_cm3": 4.2e+19, "valence_top_at": "Γ", "distance_to_the_next_valence_band_of_its_spin_eV": 0.12}, "structure": {"cell": {"a": 7.91, "c": 12.045}, "sites": [["Rb", "4a", 0, 0, 0.25], ["Rb", "8h", 0.1814, 0.6814, 0], ["Mn", "4b", 0, 0.5, 0.25], ["H", "4c", 0, 0, 0], ["H", "16l", 0.125, 0.625, 0.3393]], "relaxed_in": "r²SCAN", "starting_structure": "a calculated one from the Materials Project"}, "ground_state": {"method": "r²SCAN", "program": "dft", "energy_above_hull_meV_per_atom": 0, "magnetic_order": "antiferromagnetic"}, "notes_on_the_results": {"notes": ["The remaining notes are on the crystal's structure and ground state.", "Without a U, the gap in r²SCAN of a compound with moments on an open d shell can be several times too narrow."]}, "run_times": {"this_property": ["r²SCAN single point with band energies, 5 runs (18 atoms, 5×5×5 k-mesh, spin-polarised): from 15 s (bands at 34 k-points) to 54 s (bands at 320 k-points) on 16 vCPUs (AMD EPYC), summing to 2.7 min.", "BoltzTraP2, band interpolation and Boltzmann transport (18 atoms, 18 bands, 145 irreducible k-points): 6 s on 4 vCPUs (Intel Xeon).", "Together these used 43 vCPU-minutes."]}}